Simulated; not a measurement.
{"formula": "CsK2Ho(PO4)2", "space_group": "P-3m1", "property": "point defect", "of": {"defect": "O vacancy", "site": ["O", "2d", "1/3", "2/3", 0.9214]}, "method": {"name": "HSE06 supercell at one k-point, with the atoms held where r²SCAN left them after a search in PBEsol, and corrected for its size", "program": "VASP 6.6.1, with our DFT code for the band gap and the permittivities, and pydefect 0.10.1 for the correction", "known_error": "Seven anion vacancies' levels were 0.5 eV from measured ones on average."}, "notes": ["The remaining notes are on the crystal's structure and ground state.", "Ho is calculated as trivalent, with its 4f electrons held in the core, so their moment and levels are left out. Its PAW file is pslibrary's, regenerated with an added f projector that was set by agreement with VASP.", "The gap in r²SCAN is usually too narrow, but the 4f levels that are left out, above all Pr's and Tb's, can really lie inside a wide gap, and make the real one narrower still."], "caution": "Some of these results are doubtful; see the notes after them.", "structure": {"cell": {"a": 5.651, "c": 7.955}, "sites": [["Cs", "1a", 0, 0, 0], ["K", "2d", "1/3", "2/3", 0.254], ["Ho", "1b", 0, 0, 0.5], ["P", "2d", "1/3", "2/3", 0.7313], ["O", "2d", "1/3", "2/3", 0.9214], ["O", "6i", 0.1849, 0.8151, 0.6624]], "relaxed_in": "r²SCAN", "starting_structure": "a measured one from the Crystallography Open Database"}, "values": {"host_band_gap_eV": 6.8, "stable_charges": [2, 1, 0], "further_charges_may_be_stable": true, "transition_levels": [{"charges": "+2/+1", "above_valence_band_eV": 1.57, "below_conduction_band_eV": 5.23}, {"charges": "+1/0", "above_valence_band_eV": 2.5, "below_conduction_band_eV": 4.31}]}, "ground_state": {"method": "r²SCAN", "program": "our DFT code", "energy_above_hull_meV_per_atom": 0, "magnetic_order_without_4f_moments": "none"}, "notes_on_the_results": {"notes": ["Charges from +2 to 0 were calculated, in a supercell of 56 atoms whose images lie 9.8 Å apart. There, at one mean-value k-point, away from Γ, VASP relaxed six defect structures with PBEsol, and then, with r²SCAN, the best at each charge that the defect held. A relaxation stops, often at its first step in the second functional, once it is predicted to gain under 4 meV more in the first or 8 meV in the second, and that gain is counted. One that runs out of steps may have up to 50 meV left. The size correction (after Kumagai and Oba) uses a static permittivity of 8.0 to 8.7 by axis. Of two sites it is on the one that is lowest at a charge of +2, by 0.02 eV in PBEsol. Its other charges were started only there, and on another site its levels may differ.", "VASP then ran HSE06 on three of the defect's structures and on the perfect cell, with the atoms held. Those are the states that were stable in r²SCAN or might become so, and the hybrid hasn't tested any other charge. The valence-band top is the perfect cell's highest level, moved by r²SCAN's step from its k-point to the true top, and the gap of 6.8 eV is HSE06's by our DFT code. The 4f electrons of Ho are held in the core, so any band edge, level or trapping that they would bring is left out.", "As the Fermi level rises through the gap, the defect's charge goes from +2 to +1, then 0. (+2/+1) lies 1.57 eV above the valence-band top and 5.23 eV below the conduction-band bottom. (+1/0) lies 2.50 eV above the valence-band top and 4.31 eV below the conduction-band bottom. No negative state was found to be stable in the gap.", "Counting from the valence-band top, the study from r²SCAN's energies, in the same gap, has (+2/+1) at 1.46 eV; (+1/0) at 2.52 eV.", "At a charge of +2, its nearest P (at first 1.51 Å away) moves about 0.45 Å outwards. At a charge of +1, with one unpaired electron and 88% of the atoms' spin on one P and three O, its nearest P (at first 1.51 Å away) moves about 0.8 Å outwards. At a charge of 0, its nearest P (at first 1.51 Å away) moves about 0.1 Å inwards.", "No run was made at a negative charge, since the search stops where PBEsol shows no level of the defect's own for more electrons, so such a state isn't ruled out.", "The study in r²SCAN has these doubts, which the hybrid hasn't tested. At a charge of +2, the P that has lost its O may regain a fourth bond by sharing an anion from nearby. Two thirds of such vacancies relaxed to that form in our runs, but no starting structure had it, and this one may have missed it. Of eight that missed it and were repeated in a larger supercell, two reached it there, in zircon-type YVO₄ and ScVO₄, and their energies fell by 1.7 and 1.0 eV. So here the energy at +2 may be too high, and a level too low or missing.", "HSE06 often makes so wide a gap too narrow, by a few tenths of an eV or, in the widest, by over 2 eV, so levels may lie further from one edge or both than is given, and one just inside the true gap may be missed."]}, "run_times": {"this_property": ["Our DFT code, r²SCAN single point (14 atoms, 48 k-points): 7 s on 4 vCPUs (AMD EPYC).", "Our DFT code, HSE06 single point with band energies (14 atoms, 36 k-points, bands at 1 k-point): 33 s on 16 vCPUs (AMD EPYC).", "Our DFT code, r²SCAN single point with band energies (14 atoms, 100 k-points, bands at 4 k-points): 12 s on 4 vCPUs (AMD EPYC).", "Our DFT code, r²SCAN DFPT Γ-point phonons, permittivity and Born charges with their ground state (14 atoms, 48 k-points): 2.5 min on 16 vCPUs (AMD EPYC).", "pydefect, finite-size charge corrections, 9 runs: 2 to 3 s each on 4 vCPUs (AMD EPYC), summing to 25 s.", "Its runs, timed or not, include those on the perfect crystal, and the semilocal search for the defect's structures."]}}